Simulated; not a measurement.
{"formula": "TiNbCrIr", "space_group": "F-43m", "property": "relaxed structure and formation energy", "method": {"name": "r²SCAN", "program": "dft", "known_error": "On alloys and other crystals with few anions or none in our tests, it missed measured formation enthalpies by 0.05 eV per atom and volumes by 1.5% on average. Its competing phases and elements may have used any of our builds. Put on one zero, their energies agreed within 0.13 meV per atom in nine of ten, but about one magnetic run in fifty ended in another state."}, "notes": ["A learned potential took the relaxation's first steps, and DFT finished it. No distortion of lower symmetry was looked for, except any that an order of spins or orbitals brings, so the crystal may be unstable against one.", "The values with spin–orbit coupling rest on a further run, with no atom moved. All the others leave it out.", "The hull is built from a list of measured and predicted phases of these elements, in the same method. Most of those were relaxed by a learned potential and then loosely by DFT, which in a few left the potential's cell as it was.", "In our tests the cohesive energies of 22 transition metals missed by 0.4 eV per atom on average, and a compound carries its elements' errors in proportion.", "The states at the Fermi level are averaged over about 0.1 eV.", "Our list of phases has no other structure of this formula, so none was compared.", "r²SCAN puts the magnetic metals Cr, Fe and Co too low in energy beside many of their compounds, so one that has been made can seem unstable, most of all where that element is among its competing phases. In our tests, the formation energies of CoSb, Co₂P, Zr₂Co, HfCo₂, FeGe, FeSi and Cr₃Si lay about 0.1 to 0.2 eV per atom above measured ones, but those of Pt's alloys with Cr or Fe (CrPt₃, FePt, FePt₃ and Fe₃Pt) lay about as far below."], "values": {"formation_energy_eV_per_atom": -0.424, "energy_above_hull_meV_per_atom": 104, "cohesive_energy_eV_per_atom": 5.86, "band_gap_eV": 0.0, "states_at_fermi_level_per_eV_per_atom": 0.27, "unenhanced_sommerfeld_coefficient_mJ_per_K2_per_mol_of_atoms": 0.63, "density_g_per_cm3": 10.77, "volume_Å3_per_atom": 14.84, "magnetic_order": "none", "formation_energy_with_spin_orbit_eV_per_atom": -0.431, "band_gap_with_spin_orbit_eV": 0.0, "states_at_fermi_level_with_spin_orbit_per_eV_per_atom": 0.25, "dimensions_of_bonding": 3, "is_polar": false, "nearest_neighbours_Å": {"Nb–Cr": 2.68, "Ti–Cr": 2.68, "Ti–Ir": 2.68}, "neighbours": {"Ti": "4 Cr at 2.68 Å, 4 Ir at 2.68 Å and 6 Nb at 3.10 Å", "Nb": "4 Cr at 2.68 Å, 4 Ir at 2.68 Å and 6 Ti at 3.10 Å", "Cr": "4 Ti at 2.68 Å, 4 Nb at 2.68 Å and 6 Ir at 3.10 Å", "Ir": "4 Ti at 2.68 Å, 4 Nb at 2.68 Å and 6 Cr at 3.10 Å"}, "lowest_mixture_of_other_formulas": [{"formula": "Ti3CrIr2", "space_group": "Cmmm", "share_of_atoms": 0.5, "formation_energy_eV_per_atom": -0.731, "structure_is_by_analogy": true}, {"formula": "Nb3Ir", "space_group": "Pm-3n", "share_of_atoms": 0.333, "formation_energy_eV_per_atom": -0.487, "structure_is_from": "the Materials Project"}, {"formula": "Cr", "share_of_atoms": 0.167}], "energy_above_that_mixture_meV_per_atom": 104}, "structure": {"cell": {"a": 6.192}, "sites": [["Ti", "4a", 0, 0, 0], ["Nb", "4b", 0.5, 0.5, 0.5], ["Cr", "4c", 0.25, 0.25, 0.25], ["Ir", "4d", 0.75, 0.75, 0.75]], "relaxed_in": "r²SCAN", "before_relaxation": {"source": "a calculated one from the Alexandria database", "space_group": "F-43m", "cell": {"a": 6.227}, "sites": [["Ti", "4a", 0, 0, 0], ["Nb", "4b", 0.5, 0.5, 0.5], ["Cr", "4c", 0.25, 0.25, 0.25], ["Ir", "4d", 0.75, 0.75, 0.75]]}}, "notes_on_the_results": {"notes": ["The formation energy is relative to ω-Ti (lower in r²SCAN than its usual form), bcc Nb, antiferromagnetic bcc Cr and fcc Ir.", "No lower state came from starting with parallel or opposed spins.", "Its electrons could fill whole bands, but these overlap the next by at least 0.83 eV."]}, "run_times": {"relaxation_and_ground_state": ["The learned potential PET-OMat, first guess at the structure, which DFT may not use (4 atoms): 6 s on 4 vCPUs (AMD EPYC).", "r²SCAN single point, 11 runs: from 6 s (4 atoms, 8×8×8 k-mesh, light settings) to 36 s (16 atoms, 128 k-points, spin-polarised, light settings) on 4 vCPUs, summing to 2.8 min.", "r²SCAN relaxation, 2 runs (4 atoms, 4 steps): 7 s (9×9×9 k-mesh) and 18 s (15×15×15 k-mesh) on 4 vCPUs.", "r²SCAN single point with band energies, 3 runs (4 atoms, 9×9×9 k-mesh): from 5 s (bands at 17 k-points) to 16 s (bands at 378 k-points) on 4 vCPUs (AMD EPYC), summing to 31 s.", "r²SCAN single point with density of states (4 atoms, 13×13×13 k-mesh): 10 s on 4 vCPUs (AMD EPYC).", "r²SCAN+SOC single point with density of states (4 atoms, 13×13×13 k-mesh): 13 s on 16 vCPUs (AMD EPYC).", "Together these used 20 vCPU-minutes."]}}